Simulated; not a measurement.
{"formula": "Mg2FeSbO6", "space_group": "R3", "property": "orbital make-up of the electronic states", "method": {"name": "r²SCAN+U (U = 2.5 eV on Fe), with Löwdin's projections of the states", "program": "our DFT code", "known_error": "In our tests on eleven compounds of Cr to Ni, VASP's U, which acts on other orbitals than our DFT code's, gave the d states 1 to 9 points more of the valence edge, in one made the lowest empty state another band's, and moved the d states' centre up by up to 0.4 eV and the anion's p down by up to 0.6 in the five where those were compared, while another choice of orbitals often changes a share by 10 to 60% of itself."}, "notes": ["Our DFT code projects the states on free atoms' orbitals, made orthogonal by Löwdin's method, and our own script averages over energy, so counts and shares are approximate.", "A shell's centre is the mean energy of the middle 80% of its filled states, over all its element's atoms, and its marks are the means around their 10% and 90% points. Its count includes its share of the bonds, so a formally empty shell has one too.", "What a shell has below the lowest energy that is counted, as in the 2s bands of N, O and F, is left out, so its count can be short.", "Energies are from the valence-band top, and states are counted down to −12 eV, or −17 for Sb 5s. A shell may have gaps between its marks, so its centre is a mean and needn't be a level. Weight in a distant band can pull a mark far out, and the centre too.", "The U lowers the filled states of the shell that it acts on and raises the empty ones, so these figures depend on its size.", "The shares of the highest filled and the lowest empty state are means over any states that are degenerate with them. Those within 0.3 eV can differ, since a flatter band nearby can outweigh that state.", "The rest of the states lies in shells that aren't named, such as most elements' outer s, or in no orbital, as between the atoms. Most metals' empty p shells aren't projected on, so their neighbours' counts and shares take in part of that weight.", "These states are calculated without spin–orbit coupling, which would split Sb 5p.", "The remaining notes are on the crystal's structure and ground state.", "In our tests on oxides, the gap in r²SCAN with a U missed measured ones by 0.5 eV on average, and was about as often too wide as too narrow.", "r²SCAN+U can choose the wrong magnetic order, or give one to a crystal that really has none."], "values": {"filled_shells": {"Fe 3d": {"electrons_per_atom": 5.6, "centre_eV": -5.49, "lower_mark_eV": -6.7, "upper_mark_eV": -1.7}, "Sb 5s": {"electrons_per_atom": 0.7, "centre_eV": -7.93, "lower_mark_eV": -8.2, "upper_mark_eV": -5.4}, "Sb 5p": {"electrons_per_atom": 1.1, "centre_eV": -4.51, "lower_mark_eV": -6.0, "upper_mark_eV": -2.5}, "O 2p": {"electrons_per_atom": 5.2, "centre_eV": -2.29, "lower_mark_eV": -5.3, "upper_mark_eV": -0.6}}, "shares_within_0.3_eV_of_the_valence_band_top_percent": {"O 2p": 84, "Fe 3d": 12, "the rest": 3}, "shares_within_0.3_eV_of_the_conduction_band_bottom_percent": {"Fe 3d": 89, "O 2p": 8, "Sb 5s": 1, "the rest": 2}, "shares_of_the_highest_filled_state_percent": {"O 2p": 83, "Fe 3d": 14, "the rest": 3}, "shares_of_the_lowest_empty_state_percent": {"Fe 3d": 82, "O 2p": 9, "Sb 5s": 6, "the rest": 3}}, "structure": {"cell": {"a": 5.149, "c": 13.811}, "sites": [["Mg", "3a", 0, 0, 0], ["Mg", "3a", 0, 0, 0.4955], ["Fe", "3a", 0, 0, 0.2104], ["Sb", "3a", 0, 0, 0.7038], ["O", "9b", 0.0385, 0.3514, 0.7719], ["O", "9b", 0.042, 0.6813, 0.2741]], "relaxed_in": "r²SCAN+U (U = 2.5 eV on Fe)", "starting_structure": "a calculated one from the Alexandria database"}, "ground_state": {"method": "r²SCAN+U", "program": "our DFT code", "energy_above_hull_meV_per_atom": 16, "magnetic_order": "antiferromagnetic"}, "run_times": {"this_property": ["Our DFT code, r²SCAN+U single point with density of states (20 atoms, 100 k-points, 880-point k-mesh for the density of states, spin-polarised): 2.2 min on 16 vCPUs (AMD EPYC)."]}}